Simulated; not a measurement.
{"formula": "Li2PaI8", "space_group": "C2/m", "property": "Bader charges", "method": {"name": "r²SCAN+rVV10, with Bader's analysis of the density", "program": "our DFT code", "known_error": "In our tests on over 100 crystals, our DFT code's and VASP's mean charges of an element differed by 0.01 e in the median, and by about 0.3 e at most, in perchlorates, where our DFT code's match a calculation with all the electrons."}, "notes": ["Sites are numbered by element in the order of the structure's list, and are given only where an element's atoms differ by 0.05 e or more.", "A Bader charge is not an oxidation state: in a salt it's usually smaller, and in an alloy it also counts how the atoms share the space.", "Our own script averages the atoms' charges, and gives any maximum of the density on a bond between two like atoms of a non-metal or metalloid to those atoms.", "Electrons between the atoms, as in an electride, count as an atom's unless the density has a maximum there.", "The values leave out spin–orbit coupling.", "The remaining notes are on the crystal's structure and ground state.", "Few compounds of Pa have been made, so a missing competing phase is likelier than usual."], "caution": "The crystal's structure or ground state is in some doubt; see the notes after the results.", "values": {"mean_charges_e": {"Li": 0.89, "Pa": 2.13, "I": -0.49}, "charges_of_unlike_sites_e": {"I1": -0.52, "I2": -0.41, "I3": -0.52}, "mean_basin_volumes_Å3": {"Li": 4.3, "Pa": 20.8, "I": 52.0}}, "structure": {"cell": {"a": 11.996, "b": 11.582, "c": 6.658, "beta": 95.62}, "sites": [["Li", "4i", 0.2593, 0, 0.7194], ["Pa", "2a", 0, 0, 0], ["I", "4i", 0.1981, 0, 0.2934], ["I", "4i", 0.4824, 0, 0.7482], ["I", "8j", 0.1119, 0.1814, 0.782]], "relaxed_in": "r²SCAN+rVV10", "starting_structure": "a calculated one from the Alexandria database"}, "ground_state": {"method": "r²SCAN+rVV10", "program": "our DFT code", "energy_above_hull_meV_per_atom": 89, "magnetic_order": "none"}, "notes_on_the_results": {"notes": ["The basins leave out 3% of the cell, where the density is under 0.001 electrons per bohr³.", "The remaining notes are on the crystal's structure and ground state.", "In our runs, under 1% of the halogen-rich crystals that began from a measured structure were metals without moments. So the real crystal may distort, split its valences or take moments, and have a gap, though HSE06 seldom opened one in such a metal's own structure.", "Spin–orbit coupling takes the ground state's density of states at the Fermi level from 0.14 to 0.38 per eV per atom."]}, "run_times": {"this_property": ["Our DFT code, r²SCAN+rVV10 single point with Bader charges (11 atoms, 216 k-points): 68 s on 16 vCPUs (Intel Xeon)."]}}